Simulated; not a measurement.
{"formula": "Hf2Co2Al", "space_group": "Immm", "property": "magnetic moments under pressure", "method": {"name": "r²SCAN, from cells of slightly less and more volume with the shape and atoms relaxed, at 0 K", "program": "dft", "known_error": "In our tests of r²SCAN on three strongly magnetic metals, the net moment's fall with pressure was within 12% of the measured one in two of them, but three times too small in YFe₂, and in 29 crystals whose d ln m/d ln V was 1 or more, another meta-GGA found no magnetic order in half, and typically differed by a factor of two in the rest."}, "notes": ["The values leave out spin–orbit coupling.", "The remaining notes are on the crystal's structure and ground state.", "r²SCAN puts the magnetic metals Cr, Fe and Co too low in energy beside many of their compounds, so one that has been made can seem unstable, most of all where that element is among its competing phases."], "caution": "The crystal's structure or ground state is in some doubt; see the notes after the results.", "values": {"log_moment_slope_with_log_volume": 15.2, "hydrostatic_bulk_modulus_GPa": 156}, "structure": {"cell": {"a": 4, "b": 5.192, "c": 7.449}, "sites": [["Hf", "4i", 0, 0, 0.2971], ["Co", "4g", 0, 0.2697, 0], ["Al", "2b", 0, 0.5, 0.5]], "relaxed_in": "r²SCAN", "starting_structure": "a calculated one from the Alexandria database"}, "ground_state": {"method": "r²SCAN", "program": "dft", "energy_above_hull_meV_per_atom": 83, "magnetic_order": "antiferromagnetic", "kind_of_order_is_decided_in_this_method": false}, "notes_on_the_results": {"notes": ["With 2% less and more volume (steps of 0.02 in ln V), and the shape and atoms relaxed, in the same magnetic order, the pressure changes by +3.25 and −2.98 GPa, which is a bulk modulus of 156 GPa. Each 1% of volume changes a by 0.30%, b by 0.34% and c by 0.37%.", "The integral of the spin density's size, which is 0.23 μB per atom, changes by −33.57% when squeezed and by +27.08% when stretched, so d ln m/d ln V is 15.16.", "The remaining notes are on the crystal's structure and ground state.", "The magnetic order is undecided, since the lowest states are too close to rank with confidence. DFT often gives a metal weak moments that the real one lacks, so this one's may not be real."]}, "run_times": {"this_property": ["r²SCAN relaxation in a fixed cell, 10 runs (5 atoms, 1,152 k-points, spin-polarised): from 33 s (3 steps) to 91 s (4 steps) on 16 vCPUs (Intel Xeon), summing to 7.8 min."]}}